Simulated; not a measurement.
{"formula": "CsCuZrSe3", "space_group": "Cmcm", "property": "relaxed structure and formation energy", "method": {"name": "r²SCAN+rVV10", "program": "dft", "known_error": "On compounds with a large volume per atom in our tests, it missed measured formation enthalpies by 0.06 eV per atom and volumes by 1.7% on average. Its competing phases and elements may have used any of our builds. Put on one zero, their energies agreed within 0.13 meV per atom in nine of ten, but about one magnetic run in fifty ended in another state."}, "notes": ["A learned potential took the relaxation's first steps, and DFT finished it. No distortion of lower symmetry was looked for, except any that an order of spins or orbitals brings, so the crystal may be unstable against one.", "The hull is built from a list of measured and predicted phases of these elements, in the same method. Most of those were relaxed by a learned potential and then loosely by DFT, which in a few left the potential's cell as it was.", "In our tests the cohesive energies of 22 transition metals missed by 0.4 eV per atom on average, and a compound carries its elements' errors in proportion.", "A label such as Se1 counts that element's sites, in the structure's order.", "The formation energy is relative to bcc Cs, fcc Cu, ω-Zr (lower in r²SCAN+rVV10 than its usual form) and trigonal Se.", "Our list of phases has no other structure of this formula, so none was compared.", "r²SCAN+rVV10 puts Cu's and Ag's filled d levels too high, so such a compound's gap is typically 0.6 to 1.1 eV too narrow, and can close."], "caution": "Some of these results are doubtful; see the notes after them.", "values": {"formation_energy_eV_per_atom": -1.349, "energy_above_hull_meV_per_atom": 0, "cohesive_energy_eV_per_atom": 4.52, "band_gap_eV": 0.5, "gap_is_direct": true, "least_direct_gap_eV": 0.5, "density_g_per_cm3": 5.51, "volume_Å3_per_atom": 26.34, "magnetic_order": "none", "dimensions_of_bonding": 3, "is_polar": false, "nearest_neighbours_Å": {"Cu–Se": 2.4, "Zr–Se": 2.71, "Cs–Se": 3.54}, "neighbours": {"Cs": "8 Se (2 at 3.54, 4 at 3.60 and 2 at 3.70 Å)", "Cu": "4 Se (2 at 2.40 and 2 at 2.44 Å) and 4 Zr at 3.26 Å [CuSe₄ tetrahedron, angles 106 to 116°]", "Zr": "6 Se (2 at 2.71 and 4 at 2.72 Å) and 4 Cu at 3.26 Å [ZrSe₆ octahedron]", "Se1": "2 Cu at 2.44 Å (106° apart), 2 Zr at 2.71 Å and 2 Cs at 3.54 Å", "Se2": "1 Cu at 2.40 Å, 2 Zr at 2.72 Å and 3 Cs (2 at 3.60 and 1 at 3.70 Å)"}, "shortest_distances_of_other_pairs_Å": {"Cs–Cs": 3.9, "Cu–Cu": 3.9, "Zr–Zr": 3.9}, "lowest_mixture_of_other_formulas": [{"formula": "Cs2ZrSe3", "space_group": "Cmcm", "share_of_atoms": 0.5, "formation_energy_eV_per_atom": -1.641, "structure_is_from": "the Materials Project"}, {"formula": "Cu2ZrSe3", "space_group": "C2/m", "share_of_atoms": 0.5, "formation_energy_eV_per_atom": -0.879, "structure_is_by_analogy": true}], "energy_above_that_mixture_meV_per_atom": -89}, "measured": ["Measured at 153 K: a = 3.903 Å, b = 15.841 Å and c = 10.215 Å (Huang et al., Inorganic Chemistry, 2001; COD 4320319). The relaxed volume is 0.1% larger. In the measured cell, the relaxed fractional coordinates put every atom within 0.03 Å of its measured place.", "Measured: volume 26.32 Å³/atom (153 K, diffraction)."], "structure": {"cell": {"a": 3.902, "b": 15.871, "c": 10.21}, "sites": [["Cs", "4c", 0, 0.2556, 0.25], ["Cu", "4c", 0, 0.534, 0.25], ["Zr", "4a", 0, 0, 0], ["Se", "4c", 0, 0.9418, 0.25], ["Se", "8f", 0, 0.3854, 0.5511]], "relaxed_in": "r²SCAN+rVV10", "before_relaxation": {"source": "a measured one from the Crystallography Open Database", "space_group": "Cmcm", "cell": {"a": 3.903, "b": 15.841, "c": 10.215}, "sites": [["Cs", "4c", 0, 0.2554, 0.25], ["Cu", "4c", 0, 0.5348, 0.25], ["Zr", "4a", 0, 0, 0], ["Se", "4c", 0, 0.9417, 0.25], ["Se", "8f", 0, 0.3854, 0.5489]]}}, "notes_on_the_results": {"notes": ["With a gap as narrow as this crystal's, r²SCAN+rVV10 can put the wrong valley lowest, as it does in Ge.", "Through its 4 Se, Cu shares edges with 4 Zr, and corners with 2 Cu (Cu–Se–Cu 106°). Through its 6 Se, Zr shares edges with 4 Cu and 2 Zr, and corners with 2 Zr (Zr–Se–Zr 140°). That count leaves out Cs.", "The relaxed crystal is itself among the listed phases, one from the Materials Project, and the Materials Project or the COD lists a sample in its space group.", "No moments survive from a start with parallel spins.", "The band gap is direct, at Γ."]}, "run_times": {"relaxation_and_ground_state": ["r²SCAN+rVV10 single point, 3 runs (12 atoms): from 18 s (48 k-points, spin-polarised) to 33 s (160 k-points) on 4 vCPUs (AMD EPYC), summing to 70 s.", "r²SCAN+rVV10 relaxation (12 atoms, 81 k-points, 6 steps): 11 s on 16 vCPUs (AMD EPYC).", "r²SCAN+rVV10 single point with band energies (12 atoms, 80 k-points, bands at 99 k-points): 16 s on 16 vCPUs (AMD EPYC).", "r²SCAN+rVV10 single point with band energies (12 atoms, 80 k-points, bands at 8 k-points): 16 s on 4 vCPUs (AMD EPYC).", "Together these used 13 vCPU-minutes."]}}